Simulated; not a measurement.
{"formula": "C20H34N2NiO4P2S4", "space_group": "P-1", "property": "electric field gradients and quadrupole couplings", "method": {"name": "r²SCAN+rVV10", "program": "our DFT code", "known_error": "In our tests on 74 crystals, none a known magnet or with a U, 83 quadrupole couplings lay typically 10% from the measured ones, but small ones can be far off, and in four salts with nearly degenerate d orbitals Fe's Mössbauer splittings were mostly 1.6 to 3 times too large."}, "notes": ["The gradients are for atoms at rest. Vzz is the tensor's principal value of largest size. A coupling is the size of eQVzz/h, for the isotope's tabulated quadrupole moment Q (Stone, IAEA, INDC(NDS)-0833, 2021). A site's number counts its element's sites in the structure's order.", "The gradient at Ni is less sure than the known error says. In our repeats of gradients over 0.3 × 10²¹ V/m² that passed our other checks, our DFT code's and VASP's sizes differed by over a quarter at 17 of 48 sites of Ni and 12 of 44 of Ir, against 4% of all others.", "The gradients are those of the magnetic state, whose order, uneven filling of the orbitals or slight distortion can give a site a gradient or an asymmetry that the structure's symmetry forbids. Where it makes a site's atoms differ, the largest is given. An NQR line leaves out the hyperfine field of that order, which would split it.", "Our tests had no ²H, and no ¹⁴N in a molecule. Where water or a CH₃, NH₃ or NH₄ group turns, a measured coupling is an average, and can be far smaller.", "The remaining notes are on the crystal's structure and ground state.", "Without a U, the gap in r²SCAN+rVV10 of a compound with moments on an open d shell can be several times too narrow.", "r²SCAN+rVV10 can choose the wrong magnetic order, or give one to a crystal that really has none."], "caution": "Some of these results are doubtful; see the notes after them.", "structure": {"cell": {"a": 8.26, "b": 9.006, "c": 9.567, "alpha": 85.92, "beta": 83.73, "gamma": 71.14}, "sites": [["N", "2i", 0.0719, 0.145, 0.1238], ["H", "2i", 0.0677, 0.4889, 0.7565], ["H", "2i", 0.1357, 0.6621, 0.9172], ["H", "2i", 0.1041, 0.5422, 0.4205], ["H", "2i", 0.1063, 0.8915, 0.6264], ["H", "2i", 0.1585, 0.9496, 0.4512], ["H", "2i", 0.3212, 0.457, 0.3585], ["H", "2i", 0.2207, 0.3272, 0.9173], ["H", "2i", 0.2879, 0.9673, 0.177], ["H", "2i", 0.3109, 0.6653, 0.4944], ["H", "2i", 0.2355, 0.3684, 0.5049], ["H", "2i", 0.3735, 0.123, 0.3404], ["H", "2i", 0.405, 0.7108, 0.6371], ["H", "2i", 0.4606, 0.7701, 0.462], ["H", "2i", 0.413, 0.1743, 0.95], ["H", "2i", 0.3932, 0.4626, 0.7522], ["H", "2i", 0.4154, 0.6878, 0.2085], ["H", "2i", 0.459, 0.437, 0.9248], ["Ni", "1a", 0, 0, 0], ["C", "2i", 0.0242, 0.7051, 0.8578], ["C", "2i", 0.0138, 0.3905, 0.2321], ["C", "2i", 0.1585, 0.3318, 0.3069], ["C", "2i", 0.2107, 0.9049, 0.5512], ["C", "2i", 0.212, 0.0884, 0.1946], ["C", "2i", 0.2057, 0.4308, 0.4039], ["C", "2i", 0.2595, 0.1763, 0.2855], ["C", "2i", 0.3565, 0.7533, 0.5352], ["C", "2i", 0.3512, 0.2649, 0.8731], ["C", "2i", 0.4532, 0.3755, 0.8322], ["P", "2i", 0.2253, 0.076, 0.7566], ["O", "2i", 0.2734, 0.0251, 0.5976], ["O", "2i", 0.3409, 0.1892, 0.7472], ["S", "2i", 0.0233, 0.8076, 0.2017], ["S", "2i", 0.2999, 0.8967, 0.8943]], "relaxed_in": "r²SCAN+rVV10", "starting_structure": "a measured one from the Crystallography Open Database"}, "values": {"sites": {"N": {"Vzz_1e21_V_per_m2": -6.23, "asymmetry": 0.12, "Vzz_axis": "at 59° to its shortest bond (to C)", "isotope": "14N", "quadrupole_coupling_size_MHz": 3.08, "highest_NQR_line_MHz": 2.4}, "H1": {"Vzz_1e21_V_per_m2": 2.86, "asymmetry": 0.08, "isotope": "2H", "quadrupole_coupling_size_MHz": 0.198, "highest_NQR_line_MHz": 0.152}, "H2": {"Vzz_1e21_V_per_m2": 2.84, "asymmetry": 0.08, "isotope": "2H", "quadrupole_coupling_size_MHz": 0.196, "highest_NQR_line_MHz": 0.151}, "H3": {"Vzz_1e21_V_per_m2": 2.8, "asymmetry": 0.04, "isotope": "2H", "quadrupole_coupling_size_MHz": 0.193, "highest_NQR_line_MHz": 0.147}, "H4": {"Vzz_1e21_V_per_m2": 2.65, "asymmetry": 0.1, "isotope": "2H", "quadrupole_coupling_size_MHz": 0.183, "highest_NQR_line_MHz": 0.142}, "H5": {"Vzz_1e21_V_per_m2": 2.71, "asymmetry": 0.06, "isotope": "2H", "quadrupole_coupling_size_MHz": 0.187, "highest_NQR_line_MHz": 0.143}, "H6": {"Vzz_1e21_V_per_m2": 2.8, "asymmetry": 0.03, "isotope": "2H", "quadrupole_coupling_size_MHz": 0.193, "highest_NQR_line_MHz": 0.147}, "H7": {"Vzz_1e21_V_per_m2": 2.63, "asymmetry": 0.07, "isotope": "2H", "quadrupole_coupling_size_MHz": 0.182, "highest_NQR_line_MHz": 0.14}, "H8": {"Vzz_1e21_V_per_m2": 2.86, "asymmetry": 0.07, "isotope": "2H", "quadrupole_coupling_size_MHz": 0.197, "highest_NQR_line_MHz": 0.152}, "H9": {"Vzz_1e21_V_per_m2": 2.83, "asymmetry": 0.03, "isotope": "2H", "quadrupole_coupling_size_MHz": 0.195, "highest_NQR_line_MHz": 0.148}, "H10": {"Vzz_1e21_V_per_m2": 2.75, "asymmetry": 0.03, "isotope": "2H", "quadrupole_coupling_size_MHz": 0.19, "highest_NQR_line_MHz": 0.144}, "H11": {"Vzz_1e21_V_per_m2": 2.84, "asymmetry": 0.07, "isotope": "2H", "quadrupole_coupling_size_MHz": 0.196, "highest_NQR_line_MHz": 0.151}, "H12": {"Vzz_1e21_V_per_m2": 2.8, "asymmetry": 0.02, "isotope": "2H", "quadrupole_coupling_size_MHz": 0.193, "highest_NQR_line_MHz": 0.146}, "H13": {"Vzz_1e21_V_per_m2": 2.75, "asymmetry": 0.03, "isotope": "2H", "quadrupole_coupling_size_MHz": 0.19, "highest_NQR_line_MHz": 0.144}, "H14": {"Vzz_1e21_V_per_m2": 2.6, "asymmetry": 0.07, "isotope": "2H", "quadrupole_coupling_size_MHz": 0.18, "highest_NQR_line_MHz": 0.138}, "H15": {"Vzz_1e21_V_per_m2": 2.79, "asymmetry": 0.03, "isotope": "2H", "quadrupole_coupling_size_MHz": 0.193, "highest_NQR_line_MHz": 0.146}, "H16": {"Vzz_1e21_V_per_m2": 2.78, "asymmetry": 0.03, "isotope": "2H", "quadrupole_coupling_size_MHz": 0.192, "highest_NQR_line_MHz": 0.146}, "H17": {"Vzz_1e21_V_per_m2": 2.85, "asymmetry": 0.03, "isotope": "2H", "quadrupole_coupling_size_MHz": 0.197, "highest_NQR_line_MHz": 0.149}, "Ni": {"Vzz_1e21_V_per_m2": -3.56, "asymmetry": 0.38, "isotope": "61Ni", "quadrupole_coupling_size_MHz": 14.0, "highest_NQR_line_MHz": 7.14}, "C1": {"Vzz_1e21_V_per_m2": 2.97, "asymmetry": 0.81}, "C2": {"Vzz_1e21_V_per_m2": 2.65, "asymmetry": 0.08}, "C3": {"Vzz_1e21_V_per_m2": 3.97, "asymmetry": 0.19}, "C4": {"Vzz_1e21_V_per_m2": 5.21, "asymmetry": 0.12}, "C5": {"Vzz_1e21_V_per_m2": 3.0, "asymmetry": 0.82}, "C6": {"Vzz_1e21_V_per_m2": 0.79, "asymmetry": 0.68}, "C7": {"Vzz_1e21_V_per_m2": 2.78, "asymmetry": 0.03}, "C8": {"Vzz_1e21_V_per_m2": 0.65, "asymmetry": 0.41}, "C9": {"Vzz_1e21_V_per_m2": 5.13, "asymmetry": 0.17}, "C10": {"Vzz_1e21_V_per_m2": 0.57, "asymmetry": 0.23}, "P": {"Vzz_1e21_V_per_m2": -3.36, "asymmetry": 0.4}, "O1": {"Vzz_1e21_V_per_m2": 14.9, "asymmetry": 0.76, "isotope": "17O", "quadrupole_coupling_size_MHz": 9.24, "highest_NQR_line_MHz": 2.54}, "O2": {"Vzz_1e21_V_per_m2": 14.8, "asymmetry": 0.79, "isotope": "17O", "quadrupole_coupling_size_MHz": 9.18, "highest_NQR_line_MHz": 2.51}, "S1": {"Vzz_1e21_V_per_m2": 16.3, "asymmetry": 0.36, "isotope": "33S", "quadrupole_coupling_size_MHz": 27.3, "highest_NQR_line_MHz": 13.9}, "S2": {"Vzz_1e21_V_per_m2": 16.4, "asymmetry": 0.36, "isotope": "33S", "quadrupole_coupling_size_MHz": 27.5, "highest_NQR_line_MHz": 14.0}}}, "ground_state": {"method": "r²SCAN+rVV10", "program": "our DFT code", "energy_above_hull_meV_per_atom": 137, "magnetic_order": "ferromagnetic", "kind_of_order_is_decided_in_this_method": false}, "notes_on_the_results": {"notes": ["By Löwdin's projections, N's p orbital along the axis of Vzz holds 1.55 electrons, and the two across it 1.20 each on average. These counts move charge from anions to cations, so they compare only between sites with like neighbours, and to about 0.03 electron. In our tests such counts followed large changes of a gradient, but not always those of about 10%.", "Where the asymmetry is near 1, Vzz's sign and axis say little.", "The remaining notes are on the crystal's structure and ground state.", "Its volume ends 9% smaller than in the measured structure from which it began. The calculation leaves out thermal and zero-point expansion.", "The magnetic order is undecided, since the lowest states are too close to rank with confidence. The spins lie 8.3 Å or more apart and hardly couple, so they would be paramagnetic at all but the lowest temperatures.", "The gap depends on the order: in r²SCAN+rVV10 and on the same k-points, another state, with opposed spins and no net moment, has a gap that is 0.08 eV wider."]}, "run_times": {"this_property": ["Our DFT code, r²SCAN+rVV10 single point with electric field gradients (67 atoms, 64 k-points, spin-polarised): 1.7 min on 16 vCPUs (AMD EPYC).", "Our DFT code, r²SCAN+rVV10 single point (67 atoms, 64 k-points, spin-polarised): 94 s on 16 vCPUs (AMD EPYC).", "Together these used 53 vCPU-minutes."]}}